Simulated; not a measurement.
{"step": "AlCpI2* → AlI2* + (Cp)*", "abbreviations": {"Cp": "cyclopentadienyl, C5H5"}, "face": "NiAl(100)", "about": "Part of a network of reactions for the thermal atomic layer deposition of NiAl on itself. The slab was cut from the crystal at rev-vdW-DF2's lattice (a = 2.881 Å), and is 8.6 Å thick, with its lowest 57% of atoms held and Al outermost. In rev-vdW-DF2 its surface energy is 26% above that of the lowest face that was tried, (110), at chemical potentials midway between those of the film's equilibria with its two neighbouring solids. In rev-vdW-DF2's tests of this slab with Cl, CO and an adatom, a finer k-mesh than the energies' moved an energy of adsorption by up to 0.02 eV (1.4%), a wider cell (where the site was the same) by 0.007 eV (0.4%), and more held layers by 0.03 eV (1.9%), where the percentages are of those energies' mean size.", "method": "Plane-wave PAW DFT in our DFT code. rev-vdW-DF2 made the structures and vibrations, from starts that learned potentials proposed, and r²SCAN+rVV10, optB88-vdW and RPBE are single points on those structures. optB88-vdW is close kin to rev-vdW-DF2, so their agreement shows little, and RPBE has no dispersion, so it binds large fragments too weakly. A star marks what is adsorbed. Each fragment is alone in its cell on a clean face, where a film that grows is crowded and rough. Energies are electronic, with no zero-point energy unless they say so. The slab is Al48Ni36, with its lowest 48 atoms held, in a cell of 1.00 nm² by 25 Å, with a dipole correction. Its k-mesh is 2×2 shifted for structures and 3×3 shifted for energies, which are extrapolated from a Gaussian smearing of 0.2 eV. Each energy had a search for lower electronic states. rev-vdW-DF2's also tested for a magnet, and the other methods have spin only where it found one. Wavenumbers are with the slab held still, so by the reduced mass the stretch of a bond to one of its atoms is too low, by up to about half where that atom is much the lighter. Reactants and products are each at their lowest found, and apart, from runs that aren't among those timed here. Free molecules and solids were relaxed in rev-vdW-DF2 too, in cells and meshes of their own, and each method has one cutoff for them and the slab. Atoms count as bonded within 1.22 times the sum of their covalent radii plus 0.1 Å, and hollows of different stacking aren't told apart.", "search": "The learned potential PET-MAD began 32 scans, and refined the lowest, which it also tried at 24 other places. Another learned potential climbed from 32 copies of the lowest tops. DFT tried 2 of the lowest paths, and a lower one may exist. Moves between sites and conformers are taken to be faster than the step. One calculator jumped between all these structures, which is the likely cause of any warning on its trajectory's energy.", "known_errors": ["Against 15 barriers of small molecules on Ru, Rh, Ir and NiAl, derived from measurements (three are those of functionals that match molecular beams, one of them RPBE), the mean absolute error was 0.41 eV (46% of the mean size) in rev-vdW-DF2, 0.50 (55%) in r²SCAN+rVV10, 0.35 (39%) in optB88-vdW and 0.16 (18%) in RPBE. On average rev-vdW-DF2 put the 7 from the gas 0.56 eV (77%) too low, the 5 splittings on the surface 0.29 eV (31%) too low and the 3 recombinations 0.28 eV (22%) too high. In rev-vdW-DF2, 29 differences between them of over 0.2 eV (0.87 on average) were 58% off, and 86% had the right sign. So rev-vdW-DF2 missed our pass mark (0.2 eV and 25%, with differences under 50% off and 85% right in sign). RPBE met it. Trends between faces are barely tested. No measured case had a halogen, a precursor or a large ligand, or was on Mo or a silicide.", "In all 26 whole reactions that were checked against tabulated enthalpies (of metal halides, carbonyls and RuO₄), all four methods put the way from the gaseous precursor to the film too far uphill, by a mean 1.6 to 1.9 eV a molecule (47% to 57% of the mean size). Their spread doesn't show this error, and how it's shared among the steps is unknown.", "A random 162 steps were searched again on PET-MAD alone, about three times as hard and from another seed. In rev-vdW-DF2 its top was over 0.1 eV lower (about 14% of a typical barrier) in 24, and that much higher in 11. Only 10 of the lower ones were converged saddles that lead to the products, and those were at most 0.5 eV lower.", "As a test of the program alone, VASP made r²SCAN+rVV10 single points on the same structures for 1099 steps of smaller fragments without spin. Its barriers differed from our DFT code's by a mean 0.004 eV (0.6% of their mean size), and by at most 0.03."], "outcome": "The top is a saddle that was converged on DFT's forces, with a negative curvature along its mode. DFT relaxations from its two sides gave the structures before and after it. Those could stop at 0.05 eV/Å, so either may be a shelf and no true minimum.", "top_above_the_reactants_eV": {"rev-vdW-DF2": 0.07, "r²SCAN+rVV10": -0.02, "optB88-vdW": 0.13, "RPBE": 0.0, "range": "0.15 eV, of values near zero (0.15 eV without RPBE)"}, "top_above_the_free_molecule_eV": {"rev-vdW-DF2": -3.41, "r²SCAN+rVV10": -3.49, "optB88-vdW": -3.5, "RPBE": -1.78, "range": "1.72 eV, 56% of their mean size (0.09 eV without RPBE)", "signs": "agree"}, "rates": {"about": "By transition-state theory, at kT/h over the highest in free energy of the top and the two sides, with no tunnelling, diffusion or count of equivalent paths. Where two fragments meet, a constant is per site, and is to be multiplied by both coverages. The adsorbate's atoms vibrate harmonically on a rigid slab, with imaginary modes and those under 50 cm⁻¹ raised to that, which understates the entropy of what is loosely bound.", "°C": [200, 300, 400], "forward": {"rev-vdW-DF2_zero_point_change_to_the_top_eV": 0.01, "rev-vdW-DF2_prefactor_over_the_top_at_300_°C_per_s": "2.3e+13", "log10_rate_constant_per_s": {"rev-vdW-DF2": [12.5, 12.7, 12.8], "r²SCAN+rVV10": [13.0, 13.1, 13.1], "optB88-vdW": [11.8, 12.1, 12.4], "RPBE": [13.0, 13.1, 13.1], "range": [1.2, 1.0, 0.7], "range_without_RPBE": [1.2, 1.0, 0.7]}}, "backward": {"rev-vdW-DF2_zero_point_change_to_the_top_eV": 0.0, "rev-vdW-DF2_prefactor_over_the_top_at_300_°C_per_s": "1.4e+12", "log10_rate_constant_per_s": {"rev-vdW-DF2": [4.9, 6.1, 7.0], "r²SCAN+rVV10": [5.5, 6.7, 7.5], "optB88-vdW": [4.8, 6.1, 7.0], "RPBE": [5.2, 6.4, 7.2], "range": [0.7, 0.6, 0.5], "range_without_RPBE": [0.7, 0.6, 0.5]}}, "from_the_gas": {"about": "Of an ideal gas that is trapped at every collision, and then either leaves or takes this step, on 15 sites a nm².", "collisions_per_site_and_s_at_10_Pa": [4300.0, 3900.0, 3600.0], "log10_chance_per_collision": {"rev-vdW-DF2": [0.0, 0.0, 0.0], "r²SCAN+rVV10": [0.0, 0.0, 0.0], "optB88-vdW": [0.0, 0.0, 0.0], "RPBE": [0.0, 0.0, 0.0], "range": [0.0, 0.0, 0.0], "range_without_RPBE": [0.0, 0.0, 0.0]}}}, "in_rev-vdW-DF2": {"apart": {"AlCpI2*": "Al to 1 Al; C to 1 Al (×4); I to 1 Al", "AlI2*": "Al to 2 Al; I to 1 Al (×2)", "(Cp)*": "C to 1 Al (×5)"}, "along_the_path": {"before": {"eV_against_the_top_on_the_structures_mesh": -0.07, "parting_Al1–C8_Å": 2.32, "bonded": "Al to 2 Al; C to 1 Al (×4); I to 1 Al"}, "top": {"eV_against_the_top_on_the_structures_mesh": 0.0, "parting_Al1–C8_Å": 2.94, "bonded": "Al to 2 Al; C to 1 Al (×5); I to 1 Al"}, "after": {"eV_against_the_top_on_the_structures_mesh": -0.4, "parting_Al1–C8_Å": 4.3, "bonded": "Al to 2 Al; C to 1 Al (×5); I to 1 Al"}}, "at_the_top": {"bonds_to_the_slab_Å": {"Al1–Al(s)": [2.55, 3.06], "C2–Al(s)": [2.54], "C4–Al(s)": [2.49], "C6–Al(s)": [2.05], "C8–Al(s)": [2.09], "C10–Al(s)": [2.06], "I13–Al(s)": [2.78]}, "own_bonds_Å": {"C2–C4": 1.38, "C4–C6": 1.49, "C6–C8": 1.57, "C2–C10": 1.48, "C8–C10": 1.58, "Al1–I12": 2.54, "Al1–I13": 2.75}, "bader_charge_e": -2.72, "bader_charges_e": {"Al1": 0.76, "C2": -0.17, "C4": -0.22, "C6": -0.57, "C8": -0.62, "C10": -0.56, "I12": -0.71, "I13": -0.73}, "work_function_eV": {"clean": 4.22, "with_it": 4.42}, "largest_move_of_a_slab_atom_Å": 0.14, "wavenumbers_cm-1": "58i 24 29 33 48 81 83 89 144 208 236 253 318 352 380 532 560 676 747 753 805 826 892 911 948 970 986 1054 1075 1119 1197 1219 1306 1468 2850 2944 2955 3060 3078", "structure_Å": "Al1 0.00 0.00 2.29; C2 -4.61 -2.61 2.26; H3 -5.31 -3.40 2.55; C4 -4.92 -1.27 2.23; H5 -5.90 -0.86 2.52; C6 -3.74 -0.42 1.92; H7 -3.61 0.41 2.63; C8 -2.54 -1.43 1.91; H9 -1.98 -1.31 2.86; C10 -3.19 -2.86 1.93; H11 -2.70 -3.57 2.62; I12 -0.55 0.94 4.58; I13 0.93 -2.55 2.75; Al(s) -0.01 1.09 -0.02; Al(s) -1.63 -1.27 0.03; Al(s) -5.60 -2.08 -0.02; Al(s) -3.99 0.32 0.03; Al(s) -3.16 -3.67 0.04; Al(s) 0.80 -2.88 -0.01"}}, "notes": ["No barrier was sought between the gas and its adsorbed state."], "doubts": ["Some of these results are doubtful; see the notes after them."], "notes_on_the_results": {"doubts": ["AlCpI2* has a ring that lies on the slab, and holds its Al by only one carbon, so it's well on the way to splitting."]}, "run_times": ["a search for a fragment's poses with the learned potential PET-MAD (97 atoms): 838 s on 16 vCPUs (AMD EPYC).", "a search for a step's saddles with the learned potential PET-MAD (97 atoms): 2,441 s on 16 vCPUs (Intel Xeon).", "rev-vdW-DF2 search for a saddle and its ends in our DFT code, with the learned potential PET-MAD choosing the steps (97 atoms): 957 s on 16 vCPUs (Intel Xeon).", "rev-vdW-DF2 relaxation of a slab in our DFT code (84 atoms): 53 s on 16 vCPUs (Intel Xeon).", "rev-vdW-DF2 single point on a slab in our DFT code, with a search for lower electronic states, 3 runs (84 to 97 atoms): 25 to 516 s each on 16 vCPUs (AMD EPYC, Intel Xeon).", "r²SCAN+rVV10 single point on a slab in our DFT code, with a search for lower electronic states, 2 runs (84 to 97 atoms): 214 to 399 s each on 16 vCPUs (Intel Xeon).", "optB88-vdW single point on a slab in our DFT code, with a search for lower electronic states, 2 runs (84 to 97 atoms): 37 to 43 s each on 16 vCPUs (AMD EPYC).", "RPBE single point on a slab in our DFT code, with a search for lower electronic states, 2 runs (84 to 97 atoms): 40 to 58 s each on 16 vCPUs (AMD EPYC, Intel Xeon).", "searches for saddles and their ends with a learned potential, and not DFT (97 atoms): 27 s on one shared H100.", "rev-vdW-DF2 force constants of an adsorbate by finite differences in our DFT code, 3 runs (97 atoms): 305 to 508 s each on 16 vCPUs (AMD EPYC, Intel Xeon)."]}